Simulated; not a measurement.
{"reaction": "[Pd(H₂O)₄]²⁺ + C₃H₃N₂⁻ ⇌ [Pd(C₃H₄N₂)(OH)(H₂O)₂]⁺ + H₂O", "what": "Binding of C₃H₃N₂⁻, to give Pd(II) with 1 × imidazole, at a net charge of +1", "ligand": {"name": "imidazole", "as_a_neutral_molecule": "C₃H₄N₂", "SMILES_without_its_movable_protons,_and_with_its_donors_numbered": "c1c[n-:1]c[n:2]1"}, "about": "An equilibrium in water at 25 °C and infinite dilution, of the sort that decides what wet etches, cleans and polishes dissolve and keep in solution. A complex here has one central atom, and is given in its lowest form found, with whatever number of bound waters that has. Ions and ligands are crossed to fill series, so many of these species would really precipitate, polymerise or react further, or form too slowly to be seen, and none of that is considered.", "series": ["Binding of C₃H₃N₂⁻, to give M(II) with 1 × imidazole, at a net charge of +1", "Binding of L, with a charge of −1, to give Pd(II) with 1 × L, at a net charge of +1", "Binding of C₃H₃N₂⁻, to give Pd(II) with n × imidazole, at a net charge of +2 − n"], "method": {"solvent": "There are two models of the water, both inside a continuum. The fuller one gives each solute 12 explicit outer waters, beyond any that are bound to its centre. The other has no outer waters. The continuum has no hydrogen bonds, and hydrates small or highly charged ions too weakly, so without outer waters a reaction that neutralises charge is often too favourable by many powers of ten.", "structures": "The learned potential OrbMol-v2, with a cheap continuum and corrections from DFT, searched the number of bound waters, the donors, the protons' places, the shape and the conformation. The lowest forms were then relaxed in B3LYP-D4 by PySCF, in C-PCM water with SMD's radii, with def2-SVP on H to F, def2-TZVP on heavier atoms (less the main groups' f functions), and diffuse functions on N, chalcogens and halogens. They were ranked by their free energy in ωB97M-V, the main method, less 8 kJ/mol for each bound water, which is our estimate of its gain from outer waters. The lowest was given outer waters, as were any close second and any likely form with one or two more bound waters, which may last only among outer ones. The lowest of those was then taken, by that method and the potential's vibrations, or by DFT's own where those were in doubt. It's used in every method. The model with no outer waters uses the form from which that cluster was begun, which needn't be its own lowest. Except under its clusters, a species is described below as it is with no outer waters.", "outer_waters": "The learned potential searched about 250 arrangements of the outer waters on that form, and B3LYP-D4 relaxed the whole of the likeliest cluster in which the solute keeps its protons and ligands. Its vibrations are from one-sided differences of DFT's forces, less the potential's estimate of their anharmonic error. A solute X has the chemical potential of X(H₂O)₁₂, less that of (H₂O)₁₂ at a twelfth of the liquid's concentration. One minimum so stands for the liquid's many arrangements. Bound waters may come off as it relaxes, which leaves more than 12 outer ones, and those further ones are subtracted at water's own chemical potential. The solute's conformation isn't searched again among the waters, so it may keep an inner hydrogen bond that they would really open. A free ligand, or an ion with only water's ligands, usually has the mean of two or three independent searches. Any CCSD(T) value with outer waters is ωB97M-V's, plus what CCSD(T) changes in the reaction without them, in which each proton is for this counted as H₃O⁺ less H₂O. There is none if a species has another form among the waters.", "free_energies": "All methods share the terms for nuclear motion: a rigid rotor with B3LYP-D4's unscaled harmonic vibrations, from differences of its forces, with Grimme's free-rotor entropy for modes under about 100 cm⁻¹. Small imaginary wavenumbers, which waters' nearly free turns often give, count as real. The terms include the spin's multiplicity and the symmetry number, which for a complex and its clusters is that of its donors on the nearest ideal polyhedron, halved if it's chiral and its ligand isn't. A linear complex has the whole molecule's, if that is larger. Other forms, conformers and orbital degeneracy aren't counted. Solutes are at 1 mol/L, and water is the pure liquid.", "energies": "Final energies are single points by PySCF, in the def2-TZVPD basis with density fitting, in SMD's continuum of water at 25 °C, with SMD18's radii for Br and I and at least 2 Å for each metal. Elements past Kr have def2's scalar-relativistic core potentials, and there is no other relativity, no spin–orbit coupling and no counterpoise correction. The second continuum is C-PCM, with 1.2 times the van der Waals radii (1.32 Å for H, and at least 2.4 Å for metals) and no surface tensions. The values in a vacuum are on the same structures. There most ions with two or more negative charges don't bind their last electrons, which only the basis holds in. CCSD(T) is a composite estimate of its basis limit in a vacuum, with ωB97M-V's solvation energy added: Hartree–Fock in quadruple zeta, MP2's correlation extrapolated from triple and quadruple zeta (both by PySCF), and Psi4's DLPNO-CCSD(T) less its local MP2 in triple zeta, with its normal cut-offs, but for a tight one on pairs and looser ones on triples. The bases are jun-cc-pV(n+d)Z for H, B to F and Al to Cl, cc-pwCVnZ for the d block, and aug-cc-pwCVnZ less its highest diffuse shell for the heavier p block, with core potentials from Cu on. The d block's outer cores and the heavier p block's d shells are correlated, and other cores are frozen. On 14 small reactions of ours, the local approximation was 0.014 eV (0.6% of their mean size) from canonical CCSD(T) on average, and at most 0.04 eV (3%), and bound every complex a little too weakly.", "water": "With outer waters, a water molecule's chemical potential is the step from (H₂O)₁₂ to (H₂O)₁₃, by the means of about 16 searches of each. Without them, it's that of one molecule in the continuum, at 55.34 mol/L.", "properties": "Charges, spins and Wiberg's bond orders are of ωB97M-V's orbitals in SMD, in intrinsic atomic orbitals that are built on the free atoms' Hartree–Fock orbitals. The frontier levels are that calculation's too, where the lowest empty one is often a diffuse state, and the dipole is about the centre of mass.", "tests": "Of 464 species that were searched again with twice the starts, 13 came out over 14 kJ/mol lower with outer waters, which is 2.5 powers of ten in a constant, and 13 as much higher. The largest fall was 25 kJ/mol. Of 925 searches of outer waters on ions that had several, 1 ended over 25 kJ/mol above their middle one, or the lower of two. Such a stray is left out, but wouldn't be noticed in a complex with a ligand, which nearly always has only one. In 189 reactions with no outer waters, ωB97M-V/def2-QZVPPD was 2.9 kJ/mol from the main method on average (4.2% of their free energies' mean size). In 189 reactions with no outer waters, ωB97M-V by Psi4 was 0.9 kJ/mol from the main method on average (1.3% of their free energies' mean size).", "runs": "The runs below include those on rival forms, whose warnings needn't apply to the forms that are used."}, "doubts": ["Some of these results are doubtful; see the notes after them."], "results": [{"model": "with 12 outer waters", "equation": "[Pd(H₂O)₄]²⁺ + C₃H₃N₂⁻ ⇌ [Pd(C₃H₄N₂)(OH)(H₂O)₂]⁺ + H₂O", "known_error": "Against 553 binding constants that were measured, or follow from measured constants, ωB97M-V's values with 12 outer waters were 2.5 powers of ten off on average (50% of their mean size), with a mean error of +1.8. The other methods' average misses were: PBE0-D3(BJ) 3.3, r²SCAN-D4 2.9, CCSD(T) 2.5 (on 131). Between like-charged cases that differ only in the ion or the ligand, the 2741 changes were off by 67% of their measured mean size, and 92% of the 1754 of a power of ten or more had the right sign. Within one oxidation state, the 2708 changes were off by 67% of their measured mean size, and 92% of the 1736 of a power of ten or more had the right sign. The check of ωB97M-V, whose marks were 2 powers of ten, 50% and 85%, was missed. For the 270 with a ligand that we class, like this one, as binding by one donor, the mean error was +0.3, with a standard deviation of 1.9. For the 137 with this case's charges, the mean error was +1.3, with a standard deviation of 2.0. For the 11 with this ion, the mean error was +0.3, with a standard deviation of 1.9. For the 24 with this ligand, the mean error was +1.0, with a standard deviation of 1.2.", "scatter": "Independent searches of one solute's outer waters scatter by about 6 kJ/mol, which here is a standard deviation of about 1.3 in the value.", "log₁₀ K of binding": {"ωB97M-V": 22.6, "PBE0-D3(BJ)": 22.5, "r²SCAN-D4": 23.0, "CCSD(T)": 24.9}, "agreement": "The 4 methods agree in sign, and span 2.4, or 11% of ωB97M-V's value. They share the structures and the model of the water, whose errors aren't in that spread."}, {"model": "with no outer waters", "equation": "[Pd(H₂O)₄]²⁺ + C₃H₃N₂⁻ ⇌ [Pd(C₃H₄N₂)(OH)(H₂O)₂]⁺ + H₂O", "known_error": "Against 553 binding constants that were measured, or follow from measured constants, ωB97M-V's values with no outer waters were 9.3 powers of ten off on average (185% of their mean size), with a mean error of +9.3. The other methods' average misses were: PBE0-D3(BJ) 10.0, r²SCAN-D4 10.1, LC-ωPBE-D3(BJ) 10.4, CCSD(T) 9.1 (on 188). Between like-charged cases that differ only in the ion or the ligand, the 2741 changes were off by 121% of their measured mean size, and 93% of the 1754 of a power of ten or more had the right sign. Within one oxidation state, the 2708 changes were off by 120% of their measured mean size, and 93% of the 1736 of a power of ten or more had the right sign. The check of ωB97M-V, whose marks were 2 powers of ten, 50% and 85%, was missed. For the 270 with a ligand that we class, like this one, as binding by one donor, the mean error was +6.9, with a standard deviation of 5.1. For the 137 with this case's charges, the mean error was +7.7, with a standard deviation of 4.2. For the 11 with this ion, the mean error was +6.0, with a standard deviation of 3.2. For the 24 with this ligand, the mean error was +1.2, with a standard deviation of 1.1.", "log₁₀ K of binding": {"ωB97M-V": 30.7, "PBE0-D3(BJ)": 32.9, "r²SCAN-D4": 33.8, "LC-ωPBE-D3(BJ)": 33.2, "CCSD(T)": 33.0}, "agreement": "The 5 methods agree in sign, and span 3.1, or 10% of ωB97M-V's value. They share the structures and the model of the water, whose errors aren't in that spread.", "in_another_continuum": {"ωB97M-V in C-PCM": 38.2}}], "free_energy's_parts_kJ_per_mol": {"ωB97M-V energy in a vacuum": -1096.6, "ωB97M-V SMD solvation": 913.8, "B3LYP-D4 nuclear motion, with spin and symmetry": 7.9, "total with no outer waters": -175.0, "ωB97M-V change to the model with outer waters": 46.2, "total with 12 outer waters": -128.8}, "species": [{"species": "[Pd(H₂O)₄]²⁺", "spin": "singlet", "spins_tried": ["singlet"], "coordination_number": 4, "shape": "square planar", "bonds_to_the_centre": [{"donor": "H₂O", "B3LYP-D4_lengths_Å": [2.037, 2.037, 2.039, 2.039], "ωB97M-V_bond_orders": [0.34, 0.34, 0.33, 0.33]}], "ωB97M-V_charges_e": {"Pd": 1.11, "H₂O, on average": 0.22}, "most_positive_proton": {"on": "O", "ωB97M-V_charge_e": 0.457, "B3LYP-D4_bond_length_Å": 0.976}, "ωB97M-V_levels_eV": {"highest filled": -11.048, "lowest empty": -1.159}, "ωB97M-V_dipole_D": 3.67, "ωB97M-V_SMD_solvation_energy_kJ_per_mol": -980.7, "CCSD_T1_diagnostic": 0.0158, "B3LYP-D4_zero_point_energy_kJ_per_mol": 270.7, "B3LYP-D4_symmetric_stretch_of_the_bonds_to_the_centre_cm⁻¹": 446, "symmetry_number": 8, "searched": {"relaxations by the learned potential": 264, "constitutions ranked by DFT": 4, "forms that DFT began to relax": 5}, "its_clusters_with_outer_waters": [{"hydrogen_bonds_given_to_the_outer_waters": 8, "hydrogen_bonds_taken_from_them": 2, "ωB97M-V_charge_on_them_e": 0.71, "B3LYP-D4_bonds_to_the_centre_Å": {"H₂O": [2.032, 2.036, 2.036, 2.044]}, "ωB97M-V_chemical_potential_less_that_with_no_outer_waters_kJ_per_mol": -66.3}, {"hydrogen_bonds_given_to_the_outer_waters": 8, "hydrogen_bonds_taken_from_them": 2, "ωB97M-V_charge_on_them_e": 0.65, "B3LYP-D4_bonds_to_the_centre_Å": {"H₂O": [2.03, 2.038, 2.04, 2.048]}, "ωB97M-V_chemical_potential_less_that_with_no_outer_waters_kJ_per_mol": -47.0}, {"hydrogen_bonds_given_to_the_outer_waters": 8, "hydrogen_bonds_taken_from_them": 2, "ωB97M-V_charge_on_them_e": 0.74, "B3LYP-D4_bonds_to_the_centre_Å": {"H₂O": [2.034, 2.034, 2.035, 2.043]}, "ωB97M-V_chemical_potential_less_that_with_no_outer_waters_kJ_per_mol": -60.4}]}, {"species": "C₃H₃N₂⁻", "spin": "singlet", "ωB97M-V_most_negative_donor's_charge_e": -0.58, "ωB97M-V_levels_eV": {"highest filled": -7.769, "lowest empty": 1.489}, "ωB97M-V_dipole_D": 1.73, "ωB97M-V_SMD_solvation_energy_kJ_per_mol": -265.9, "CCSD_T1_diagnostic": 0.0125, "B3LYP-D4_zero_point_energy_kJ_per_mol": 152.1, "symmetry_number": 2, "searched": {"relaxations by the learned potential": 132, "constitutions ranked by DFT": 1, "forms that DFT began to relax": 1}, "its_clusters_with_outer_waters": [{"hydrogen_bonds_given_to_the_outer_waters": 0, "hydrogen_bonds_taken_from_them": 4, "ωB97M-V_charge_on_them_e": -0.36, "ωB97M-V_chemical_potential_less_that_with_no_outer_waters_kJ_per_mol": 6.2}, {"hydrogen_bonds_given_to_the_outer_waters": 0, "hydrogen_bonds_taken_from_them": 4, "ωB97M-V_charge_on_them_e": -0.37, "ωB97M-V_chemical_potential_less_that_with_no_outer_waters_kJ_per_mol": -1.5}, {"hydrogen_bonds_given_to_the_outer_waters": 0, "hydrogen_bonds_taken_from_them": 4, "ωB97M-V_charge_on_them_e": -0.36, "ωB97M-V_chemical_potential_less_that_with_no_outer_waters_kJ_per_mol": -8.1}]}, {"species": "[Pd(C₃H₄N₂)(OH)(H₂O)₂]⁺", "spin": "singlet", "spins_tried": ["singlet"], "coordination_number": 4, "shape": "square planar", "opposite_each_other": ["H₂O and OH", "H₂O and ring N of C₃H₄N₂"], "bonds_to_the_centre": [{"donor": "ring N of C₃H₄N₂", "B3LYP-D4_lengths_Å": [1.988], "ωB97M-V_bond_orders": [0.45]}, {"donor": "OH", "B3LYP-D4_lengths_Å": [1.961], "ωB97M-V_bond_orders": [0.55]}, {"donor": "H₂O", "B3LYP-D4_lengths_Å": [2.104, 2.113], "ωB97M-V_bond_orders": [0.23, 0.23]}], "ωB97M-V_charges_e": {"Pd": 0.95, "C₃H₄N₂": 0.31, "H₂O, on average": 0.16, "OH": -0.59}, "the_ligands'_movable_protons_are_on": {"ring N": 1}, "most_positive_proton": {"on": "O", "ωB97M-V_charge_e": 0.444, "B3LYP-D4_bond_length_Å": 0.973}, "ωB97M-V_levels_eV": {"highest filled": -9.464, "lowest empty": 0.21}, "ωB97M-V_dipole_D": 8.72, "ωB97M-V_SMD_solvation_energy_kJ_per_mol": -302.0, "CCSD_T1_diagnostic": 0.019, "B3LYP-D4_zero_point_energy_kJ_per_mol": 360.6, "symmetry_number": 1, "searched": {"relaxations by the learned potential": 352, "constitutions ranked by DFT": 16, "forms that DFT began to relax": 8}, "B3LYP-D4_harmonic_wavenumbers_cm⁻¹": "22 42 78 98 120 158 165 190 212 236 258 284 381 392 546 552 606 617 653 678 709 716 756 852 891 928 935 973 1078 1097 1140 1212 1282 1376 1463 1542 1582 1585 1592 3278 3292 3297 3592 3722 3727 3787 3794 3797", "B3LYP-D4_atoms_Å": "Pd 0.000 0.000 0.000; C 1.586 3.356 1.885; C 1.103 2.073 1.889; N 0.731 1.750 0.596; C 0.981 2.807 -0.175; N 1.498 3.791 0.582; H 1.975 3.984 2.682; H 0.996 1.373 2.713; H 0.804 2.880 -1.245; O -0.758 -1.840 -0.685; O -1.507 0.853 -0.922; O 1.569 -1.070 0.927; H -1.720 -1.809 -0.831; H -1.595 1.768 -0.616; H 2.447 -0.738 0.670; H 1.780 4.708 0.236; H 1.544 -0.998 1.897; H -0.607 -2.575 -0.065", "its_clusters_with_outer_waters": [{"hydrogen_bonds_given_to_the_outer_waters": 6, "hydrogen_bonds_taken_from_them": 4, "ωB97M-V_charge_on_them_e": 0.18, "B3LYP-D4_bonds_to_the_centre_Å": {"ring N of C₃H₄N₂": [1.988], "OH": [1.996], "H₂O": [2.083, 2.083]}, "ωB97M-V_chemical_potential_less_that_with_no_outer_waters_kJ_per_mol": -21.9}], "the_first_cluster's_B3LYP-D4_atoms_Å": "Pd 0.000 0.000 0.000; C 1.219 2.941 2.691; C 0.736 1.687 2.408; N 0.717 1.539 1.034; C 1.171 2.669 0.500; N 1.487 3.534 1.479; H 1.385 3.451 3.636; H 0.405 0.899 3.078; H 1.257 2.886 -0.561; O -0.755 -1.569 -1.144; O -1.547 1.152 -0.514; O 1.659 -1.183 0.435; H -1.754 -1.493 -1.269; H -2.327 0.577 -0.612; H 2.226 -1.204 -0.396; H 1.766 4.516 1.302; H 2.244 -0.837 1.166; H -0.532 -2.441 -0.721; O 1.669 6.186 0.585; H 0.909 5.951 -0.012; H 2.391 6.442 -0.008; O 0.351 -3.642 0.145; H -0.104 -3.994 0.925; H 0.948 -2.942 0.487; O 2.987 -1.151 -1.848; H 2.243 -1.039 -2.489; H 3.398 -1.998 -2.080; O 3.280 -0.337 2.393; H 3.053 0.569 2.662; H 4.199 -0.280 2.087; O -0.884 1.561 -3.078; H -0.274 0.813 -3.259; H -1.127 1.447 -2.112; O -3.261 0.371 -3.855; H -3.107 -0.155 -4.654; H -2.405 0.836 -3.683; O -3.276 -1.035 -1.488; H -3.995 -1.706 -1.417; H -3.358 -0.614 -2.379; O -0.446 5.381 -0.937; H -0.080 4.845 -1.680; H -0.973 4.740 -0.402; O 0.703 -0.776 -3.350; H 0.125 -1.216 -2.685; H 0.592 -1.279 -4.171; O -1.934 3.562 0.556; H -2.880 3.751 0.474; H -1.818 2.642 0.179; O 0.586 3.868 -3.030; H 0.081 3.015 -3.066; H 1.499 3.609 -2.832; O -5.297 -2.908 -1.257; H -4.988 -3.821 -1.369; H -5.708 -2.898 -0.378"}], "notes_on_the_results": {"doubts": ["[Pd(H₂O)₄]²⁺: In a cluster with outer waters: It has an imaginary wavenumber of 133i cm⁻¹, which was counted as real, so it may not be a minimum."]}, "run_times": ["a search by a learned potential (OrbMol-v2, with a cheap continuum), with single points by B3LYP-D4 in C-PCM water in PySCF, 3 runs (3 to 13 atoms): 18 to 76 s each on 8 vCPUs (AMD EPYC).", "relaxation of the likeliest forms by B3LYP-D4 in C-PCM water, in PySCF, 3 runs (3 to 13 atoms): 17 to 424 s each on 4 vCPUs (AMD EPYC).", "a search by a learned potential (OrbMol-v2, with a cheap continuum), with single points and forces by B3LYP-D4 in C-PCM water in PySCF, 3 runs (13 to 18 atoms): 104 to 314 s each on 8 vCPUs (AMD EPYC).", "vibrations by B3LYP-D4 in C-PCM water, in PySCF, 3 runs (3 to 13 atoms): 5 to 297 s each on 4 vCPUs (AMD EPYC).", "def2-TZVPD single points in PySCF, in four functionals in SMD water, and in ωB97M-V also in C-PCM and a vacuum, 8 runs (3 to 18 atoms): 11 to 617 s each on 4 vCPUs (AMD EPYC).", "a search of outer waters by a learned potential (OrbMol-v2, with a cheap continuum), 7 runs (44 to 54 atoms): 441 to 1,239 s each on 32 vCPUs (AMD EPYC, Intel Xeon).", "relaxation with outer waters by B3LYP-D4 in C-PCM water, in PySCF, 7 runs (44 to 54 atoms): 346 to 1,097 s each on 16 vCPUs (AMD EPYC, Intel Xeon).", "vibrations with outer waters by B3LYP-D4 in C-PCM water, in PySCF, 11 runs (44 to 54 atoms): 1,059 to 2,406 s each on 32 vCPUs (AMD EPYC, Intel Xeon).", "def2-TZVPD single points in PySCF, in three functionals in SMD water, 7 runs (44 to 54 atoms): 520 to 2,139 s each on 16 vCPUs (AMD EPYC, Intel Xeon).", "relaxation of the likeliest forms by B3LYP-D4 in C-PCM water, in PySCF (18 atoms): 832 s on 8 vCPUs (AMD EPYC).", "vibrations by B3LYP-D4 in C-PCM water, in PySCF (18 atoms): 268 s on 16 vCPUs (AMD EPYC)."]}